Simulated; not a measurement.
{"formula": "La5Ru2Sb", "space_group": "I4/mcm", "property": "Mössbauer parameters", "of": {"nucleus": "121Sb"}, "method": {"name": "r²SCAN", "program": "dft", "known_error": "In our tests its isomer shifts missed 16 measured ones by 0.5 mm/s on average, and its quadrupole couplings missed 83 measured ones of various elements, three of them Sb's, by 10% in the median."}, "notes": ["The parameters are for atoms at rest. Velocities are for the γ ray of 37.13 keV. The coupling is eQVzz, for the ground level's tabulated quadrupole moment Q of −543 mb (Stone, IAEA, INDC(NDS)-0833, 2021).", "The isomer shift is against InSb, from the density at the nucleus by a straight line that is fitted to the measured shifts of 16 sites. In our tests that line put InSb itself at +0.47 mm/s, and not at zero. How well it ranks similar crystals hasn't been tested.", "Spin–orbit coupling is left out, which can move the gradients at and beside Sb. In our tests it moved some heavy elements' by next to nothing, and Bi's in Bi₂Se₃ by over half."], "values": {"sites": {"Sb": {"isomer_shift_mm_per_s": 1.36, "quadrupole_coupling_mm_per_s": 0.4, "Vzz_1e21_V_per_m2": -0.92, "asymmetry": 0, "Vzz_axis": "along c (towards a neighbouring La)"}}}, "structure": {"cell": {"a": 8.092, "c": 13.993}, "sites": [["La", "4c", 0, 0, 0], ["La", "16l", 0.1598, 0.6598, 0.1317], ["Ru", "8h", 0.3512, 0.8512, 0], ["Sb", "4a", 0, 0, 0.25]], "relaxed_in": "r²SCAN", "starting_structure": "a calculated one from the Alexandria database"}, "ground_state": {"method": "r²SCAN", "program": "dft", "energy_above_hull_meV_per_atom": 49, "magnetic_order": "none"}, "notes_on_the_results": {"notes": ["By Löwdin's projections, Sb's valence shell holds 1.53 s and 3.85 p electrons, of which the p orbital along the axis of Vzz holds 1.27 electrons, and the two across it 1.29 each on average. These counts move charge from anions to cations, so they compare only between sites with like neighbours, and to about 0.03 electron. In our tests an imbalance of under 0.2 electron followed the gradient poorly. In a few test crystals an s electron was worth about −19 mm/s of shift, and a p electron +1."]}, "run_times": {"this_property": ["r²SCAN single point with electric field gradients (16 atoms, 432 k-points): 18 s on 16 vCPUs (AMD EPYC).", "r²SCAN single point with electric field gradients (16 atoms, 200 k-points): 37 s on 4 vCPUs (AMD EPYC).", "r²SCAN single point (16 atoms, 200 k-points): 51 s on 4 vCPUs (AMD EPYC).", "Together these used 11 vCPU-minutes."]}}